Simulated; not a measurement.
{"formula": "MgHfPd2Ga2", "space_group": "P-3m1", "property": "optical response and colour of a metal", "method": {"name": "r²SCAN", "program": "dft", "known_error": "In our tests on 21 metals, its reflectance near 633 nm missed the measured one by 4 percentage points in the median, but by 19 to 28 in copper, TiN and AuAl₂, and in an earlier test by 38 in VN."}, "notes": ["The spectrum is that of independent particles, without local fields or spin–orbit coupling. The free electrons' damping isn't calculated, but taken as 0.1 eV. The transitions between bands are smeared by 0.1 eV, and their lifetimes, which would smooth peaks and dips, are left out.", "A reflectance is a flat surface's at normal incidence, and the colour is that of its mirror reflection in daylight. They and ε are means over polarisations. The film is free-standing and has that mean ε, and the sunlight is AM1.5G. The sphere is far smaller than the wavelength, and a value for a range is a mean over photon energy. The dip is the lowest clear local minimum from 390 to 750 nm, and its place is only rough.", "The lowest plasmon is taken as the first energy at which ε₁ rises through zero with an ε₂ under 2, or under 5 if that zero is sharp. The strongest peak of energy loss can lie far higher. Over 8 eV ε₁ often grazes zero, so the plasmon can be many eV wide, and another zero could have counted. Its energy hasn't been tested against measurement."], "values": {"unscreened_plasma_energy_of_free_electrons_eV": 5.71, "least_unscreened_plasma_energy_over_polarisations_eV": 5.5, "polarisation_of_plasmon_and_onset": "along c", "lowest_plasmon_eV": 13.65, "interband_onset_eV": null, "reflectance_percent": {"450 nm": 47, "550 nm": 43, "633 nm": 54, "650 nm": 55}, "permittivity_at_633_nm": {"ε1": -3.0, "ε2": 16}, "dip_in_reflectance": {"wavelength_nm": 530, "reflectance_percent": 42}, "interband_ε2": {"0.5 eV": 64, "0.75 eV": 23, "1 eV": 14, "1.25 eV": 9.2, "1.5 eV": 11, "2 eV": 14, "3 eV": 11, "5 eV": 7.6}, "plasmonic_quality_−ε1/ε2_at_633_nm": 0.19, "colour_CIELAB": {"L*": 73, "a*": 9, "b*": -1, "C*": 9}, "sunlight_absorbed_by_an_opaque_piece_percent": 40, "daylight_through_a_10_nm_film_percent": 34, "width_of_hyperbolic_range_eV": 0.0, "absorption_of_a_small_sphere_in_water_um2_per_um3": {"400 to 700 nm": 18, "700 to 1350 nm": 7.9}, "mean_interband_ε2_from_800_to_2500_nm": 20}, "structure": {"cell": {"a": 4.376, "c": 6.052}, "sites": [["Mg", "1a", 0, 0, 0], ["Hf", "1b", 0, 0, 0.5], ["Pd", "2d", "1/3", "2/3", 0.2554], ["Ga", "2d", "1/3", "2/3", 0.7453]], "relaxed_in": "r²SCAN", "starting_structure": "a calculated one from the Alexandria database"}, "ground_state": {"method": "r²SCAN", "program": "dft", "energy_above_hull_meV_per_atom": 54, "magnetic_order": "none"}, "notes_on_the_results": {"notes": ["The free electrons' plasma energy is 5.71 eV (5.5 across c and 6.1 along c). The plasmon is given for light polarised along c, where the crystal conducts best. That polarisation's ε₁ first rises through zero at 1.46 eV, but with an ε₂ of 12 that is too damped to count as a plasmon. The lowest zero that is sharp, or has little loss, is the plasmon at 13.65 eV.", "Up to 8 eV, the mean ε₂ of the transitions between bands has a local peak of 16 at 1.9 eV. For light polarised along c, the ε₂ of the transitions between bands is already over 1 at 0.3 eV, the lowest energy that is looked at, so no onset is given. A clear window, in which it stays under 1 just above the plasmon, is looked for only where the plasmon lies under 5 eV.", "At 633 nm, depending on the polarisation, it reflects 51% across c and 60% along c, a contrast of 9 points.", "Between 0.5 and 5 eV, a small sphere of it in water absorbs with its most prominent peak at 2.10 eV, where its cross-section for each volume is 22 μm² per μm³ and ε is −1.3 + 7.4i for the polarisation that absorbs most. By 5 eV that cross-section has risen further, to 63. The sphere's plasmon needs ε₁ near −3.5 and a small ε₂.", "From 2.17 eV to 4.10 eV, ε₁ is negative for one polarisation and positive for another, and that is the widest of several such stretches. But to count as hyperbolic it has to be larger in size than ε₂ in both, and no such range is 0.05 eV wide. Within that stretch it comes nearest at 2.63 eV, where ε is 5.9 + 9.6i across c and −9.0 + 15i along c."]}, "run_times": {"this_property": ["r²SCAN single point with independent-particle optics (6 atoms, 700 k-points, 97 bands, k·p interpolation between the k-points): 61 s on 4 vCPUs (AMD EPYC)."]}}